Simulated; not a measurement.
{"stack_from_the_bottom_up": "Mo(110) | 7 atomic planes of Ru(0001) | Mo(110)", "subject": "The electrical resistance and the adhesion of a thin crystalline layer between two conductors, as at the floor of a via in a chip's wiring.", "series": ["Conductors on both sides of 7 atomic planes of Ru(0001) (what changes is the conductor, and with it the match of the lattices)", "Films of Ru(0001) between two crystals of Mo(110) (what changes is the film's thickness)"], "method": {"structure": "Plane-wave PAW r²SCAN in our DFT code, at 0 K, with a smooth cutoff centred on 450 eV and no spin–orbit coupling. The slab has 245 atoms and 97 Å², with vacuum beyond it and a dipole correction. Its crystals share one plane lattice, at which each bulk was relaxed along the normal. Each lead's outer planes keep that bulk's spacing, and the upper ones move as one block. The rest was relaxed with 10 k-points in the plane and 0.2 eV of Gaussian smearing, without spin.", "search": "The learned potentials PET-MAD-XS and PET-MAD proposed forms, in 360 relaxations and short anneals. Those varied each crystal's translation and twin, and the number of each lead's atoms at its face (by whole formula units), which come from or go to its bulk. 2 of 2 independent searches ended within 0.01 J/m² of PET-MAD's lowest. r²SCAN relaxed 4 forms, and the lowest that kept both leads' crystals whole is given, whose start PET-MAD had put 0.01 J/m² over its own. The faces, their terminations and orientation, and the repeat were chosen, and not searched. The interfaces were kept sharp, so mixing and reaction weren't tried.", "resistance": "Landauer transmission at zero bias between two semi-infinite perfect crystals, from plane-wave PAW DFT in our DFT code, in r²SCAN, PBEsol and LAK (the meta-GGA of Lebeda, Aschebrock and Kümmel), all on one structure. The junction's potential comes from a slab of 385 atoms, with about 15 Å or more of each crystal, k-points that span 38 Å or more, a Gaussian smearing of 0.1 eV and no search for lower electronic states. Each crystal's potential comes from a bulk run of its own. The plane waves fade out smoothly around 450 eV in r²SCAN, 360 eV in PBEsol and 570 eV in LAK. The conductance per area, G, is averaged over the electrons' energies at 300 K, with the atoms at rest, and is summed over 50 inequivalent k-points in r²SCAN, on a fixed mesh of 12×8. With G₁ and G₂ the perfect crystals' ballistic conductances, the specific resistance is 1/G − (1/G₁ + 1/G₂)/2, a formula that takes the arriving electrons' directions to be randomised. 1 fΩ m² is 10⁻¹⁵ Ω m².", "adhesion": "The work of adhesion parts two materials. A bare lead is left with a perfect, pure face, for which any atoms come from or go to its bulk, and a film stays on its other side. The stack has the same layers from both ends, so only its upper side was parted. Each half keeps the stack's plane lattice, and was shaken and relaxed by r²SCAN, with no search for reconstructions. The energies are single points with 18 k-points and 0.15 eV of smearing, extrapolated to none, each with a search for lower electronic states, which tries other magnetic orders in r²SCAN only. PBEsol and RPBE use r²SCAN's structures, scaled evenly to their own mean volume of the two leads."}, "checks_and_errors": {"resistance": "This method missed its lab check. On sharp joins of 27 pairs of elemental metals, the main method differed from the resistances measured in cold, mostly sputtered multilayers by a factor of 1.8 on average, with 16 too high, and several off by over threefold. A magnet counted by a quarter of the sum of its two spins' resistances. Without the 4 pairs that mix most in those samples the mean factor was 1.6. Where two pairs' measurements differ by over 75%, it ordered them rightly 83% of the time. Through a layer of h-BN it was many orders of magnitude under the one measurement, whose transferred sheet may not have been in clean contact. We found no usable measurement for a conducting liner, a residue or a compound's join. As a second code, SIESTA with TBtrans repeated 88 of our smaller junctions in PBEsol, on the same structures and by the same formula. Of those, 53 had a liner or residue, and 81 were drawn at random. It gave no result on 2 more. It hadn't finished 2 more. Our DFT code's whole resistance differed from SIESTA's by a median 1.9%, and by at most 17%.", "adhesion": "Works of adhesion missed our lab check, on 12 similar pairs, nearly all with Cu. Clean cells at 0 K differed from the measurements, most of which were made hot, by 99% of their size on average (10 too high).", "our_tests_of_these_stacks": "In 12 stacks, longer leads with refined k-points moved the resistance by under 4%, but by 9% through graphene. In eight, denser k-points moved the work by under 1%. Relaxing 4 Å more of each lead moved the work by up to 3%, and the resistance by up to 4% in six joins and by 5, 9 and 21% through three crystalline films. In 11 such stacks drawn at random, a search of twice the effort from another seed found a form over 0.01 J/m² lower once, by 0.08 J/m². The match matters more: Mo(001) | TiN(001) | Mo(001) had about three times the resistance and twice the adhesion with Mo[100] along TiN[110], atom for atom, as with their cube axes aligned, at 8:9 cells.", "limits": "The film has no vacancies or grain boundaries, and its atoms are at rest, so it lacks a real film's own resistivity, and its resistance needn't rise with its thickness. A real liner is often amorphous, off its formula or oxidised. A small repeat has no widely spaced misfit dislocations, and fixes the crystals' orientation and strain."}, "layers_in_r²SCAN": {"lower Mo": {"crystal": "bcc", "surface_cells": 14, "principal_strains_in_the_plane_percent": [-0.2, -0.9], "strain_along_the_normal_percent": 0.5}, "Ru": {"crystal": "hcp", "surface_cells": 15, "principal_strains_in_the_plane_percent": [1.8, 0.5], "height_from_its_lowest_atom_to_its_highest_A": 12.83, "mean_and_largest_distance_of_an_atom_from_its_crystal's_site_A": [0.05, 0.14], "least_angle_between_its_closest_rows_and_those_of_the_crystal_below_deg": 11}, "upper Mo": {"crystal": "bcc", "surface_cells": 14, "principal_strains_in_the_plane_percent": [-0.2, -0.9], "strain_along_the_normal_percent": 0.5, "least_angle_between_its_closest_rows_and_those_of_the_crystal_below_deg": 11}, "atoms_added_to_the_lower_and_the_upper_lead's_perfect_face": [0, 0]}, "resistance": {"by_method": {"r²SCAN": {"specific_resistance_fOhm_m2": 1.48, "conductance_per_fOhm_m2": 0.4287, "perfect_crystal's_ballistic_conductance_per_fOhm_m2": 1.17, "percent_of_channels_reflected": 63.4, "change_in_the_resistance_on_every_other_k_point_percent": -0.9}, "PBEsol": {"specific_resistance_fOhm_m2": 1.44, "conductance_per_fOhm_m2": 0.4418, "perfect_crystal's_ballistic_conductance_per_fOhm_m2": 1.21, "percent_of_channels_reflected": 63.5, "change_in_the_resistance_on_every_other_k_point_percent": -1.4}, "LAK": {"specific_resistance_fOhm_m2": 1.54, "conductance_per_fOhm_m2": 0.4125, "perfect_crystal's_ballistic_conductance_per_fOhm_m2": 1.13, "percent_of_channels_reflected": 63.5, "change_in_the_resistance_on_every_other_k_point_percent": -0.7}}, "range_across_methods_as_percent_of_their_mean": 6.8, "what_it_adds_to_a_via_of_10_by_10_nm_in_r²SCAN_ohm": 14.8}, "adhesion": {"Ru | upper Mo": {"work_of_adhesion_J_m2": {"r²SCAN": 4.96, "PBEsol": 5.24, "RPBE": 4.23}, "work_functions_of_the_parted_faces_in_r²SCAN_eV": {"lower half": 4.95, "upper half": 4.56}}}, "with_copper_for_comparison": {"Cu(111) | 7 atomic planes of Ru(0001) | Cu(111)": {"specific_resistance_fOhm_m2": {"r²SCAN": 1.84, "PBEsol": 1.86, "LAK": 1.79}, "work_of_adhesion_J_m2": {"r²SCAN": 3.33, "PBEsol": 3.57, "RPBE": 2.58}}}, "bonds_and_charges_in_r²SCAN": {"lower Mo | Ru": {"spacing_of_the_two_first_layers_A": 2.27, "their_ranges_of_heights_A": [0.09, 0.15], "pairs_of_the_two_materials": {"Mo-Ru": {"shortest_A": 2.44, "within_3.48_A": {"per_nm2": 50.4, "mean_A": 2.91}}}, "atoms_at_the_interface": {"lower Mo": {"Mo": {"atoms": 14, "mean_bader_charge_e": 0.2}}, "Ru": {"Ru": {"atoms": 15, "mean_bader_charge_e": -0.21}}}}, "Ru | upper Mo": {"spacing_of_the_two_first_layers_A": 2.27, "their_ranges_of_heights_A": [0.14, 0.11], "pairs_of_the_two_materials": {"Ru-Mo": {"shortest_A": 2.44, "within_3.48_A": {"per_nm2": 50.4, "mean_A": 2.91}}}, "atoms_at_the_interface": {"Ru": {"Ru": {"atoms": 15, "mean_bader_charge_e": -0.21}}, "upper Mo": {"Mo": {"atoms": 14, "mean_bader_charge_e": 0.2}}}}, "the leads' deeper relaxed planes": {"lower Mo": {"Mo": {"atoms": 28, "mean_bader_charge_e": 0.02}}, "upper Mo": {"Mo": {"atoms": 28, "mean_bader_charge_e": 0.01}}}, "net_bader_charge_e_per_nm2": {"lower Mo": 3.1, "Ru": -6.3, "upper Mo": 3.1}}, "structure": {"about": "The relaxed slab. Its first 28 atoms and its next 28 are perfect crystal, which the lower and the upper lead continue.", "cell_A": [[8.1615, 0.0, 0.0], [1.4613, 11.9068, 0.0], [0.0, 0.0, 49.0]], "atoms_A": [["Mo", 6.038, 1.701, 8.739], ["Mo", 6.935, 4.252, 8.739], ["Mo", 7.831, 6.804, 8.739], ["Mo", 8.727, 9.355, 8.739], ["Mo", 0.0, 0.0, 8.739], ["Mo", 0.896, 2.551, 8.739], ["Mo", 1.792, 5.103, 8.739], ["Mo", 2.688, 7.654, 8.739], ["Mo", 3.584, 10.206, 8.739], ["Mo", 3.019, 0.85, 8.739], ["Mo", 3.915, 3.402, 8.739], ["Mo", 4.811, 5.953, 8.739], ["Mo", 5.708, 8.505, 8.739], ["Mo", 6.604, 11.056, 8.739], ["Mo", 7.548, 2.126, 6.5], ["Mo", 8.444, 4.678, 6.5], ["Mo", 1.179, 7.229, 6.5], ["Mo", 2.075, 9.781, 6.5], ["Mo", 1.51, 0.425, 6.5], ["Mo", 2.406, 2.977, 6.5], ["Mo", 3.302, 5.528, 6.5], ["Mo", 4.198, 8.08, 6.5], ["Mo", 5.094, 10.631, 6.5], ["Mo", 4.529, 1.276, 6.5], ["Mo", 5.425, 3.827, 6.5], ["Mo", 6.321, 6.379, 6.5], ["Mo", 7.217, 8.93, 6.5], ["Mo", 8.113, 11.482, 6.5], ["Mo", 5.277, 7.694, 39.415], ["Mo", 4.381, 5.142, 39.415], ["Mo", 3.485, 2.591, 39.415], ["Mo", 2.589, 0.04, 39.415], ["Mo", 3.154, 9.395, 39.415], ["Mo", 2.258, 6.843, 39.415], ["Mo", 1.362, 4.292, 39.415], ["Mo", 0.466, 1.741, 39.415], ["Mo", 9.193, 11.096, 39.415], ["Mo", 8.297, 8.544, 39.415], ["Mo", 7.401, 5.993, 39.415], ["Mo", 6.504, 3.442, 39.415], ["Mo", 5.608, 0.89, 39.415], ["Mo", 6.174, 10.245, 39.415], ["Mo", 6.787, 8.119, 41.654], ["Mo", 5.891, 5.568, 41.654], ["Mo", 4.995, 3.016, 41.654], ["Mo", 4.099, 0.465, 41.654], ["Mo", 4.664, 9.82, 41.654], ["Mo", 3.768, 7.269, 41.654], ["Mo", 2.872, 4.717, 41.654], ["Mo", 1.976, 2.166, 41.654], ["Mo", 2.541, 11.521, 41.654], ["Mo", 1.645, 8.97, 41.654], ["Mo", 8.91, 6.418, 41.654], ["Mo", 8.014, 3.867, 41.654], ["Mo", 7.118, 1.315, 41.654], ["Mo", 7.683, 10.671, 41.654], ["Mo", 1.478, 0.408, 15.464], ["Mo", 2.508, 2.982, 15.46], ["Mo", 3.45, 5.589, 15.462], ["Mo", 4.17, 8.185, 15.446], ["Mo", 5.047, 10.691, 15.431], ["Mo", 4.536, 1.271, 15.426], ["Mo", 5.491, 3.777, 15.439], ["Mo", 6.337, 6.358, 15.511], ["Mo", 7.128, 8.977, 15.492], ["Mo", 8.088, 11.518, 15.462], ["Mo", 7.626, 2.116, 15.443], ["Mo", 8.539, 4.609, 15.44], ["Mo", 1.068, 7.156, 15.459], ["Mo", 1.916, 9.732, 15.458], ["Mo", 3.016, 0.867, 13.202], ["Mo", 3.941, 3.415, 13.211], ["Mo", 4.83, 5.962, 13.225], ["Mo", 5.692, 8.509, 13.226], ["Mo", 6.584, 11.056, 13.201], ["Mo", 6.052, 1.694, 13.196], ["Mo", 6.961, 4.247, 13.213], ["Mo", 7.823, 6.796, 13.228], ["Mo", 8.693, 9.346, 13.22], ["Mo", 9.613, 11.892, 13.211], ["Mo", 0.92, 2.53, 13.206], ["Mo", 1.818, 5.096, 13.226], ["Mo", 2.674, 7.656, 13.233], ["Mo", 3.549, 10.223, 13.211], ["Mo", 4.529, 1.278, 10.976], ["Mo", 5.429, 3.83, 10.982], ["Mo", 6.323, 6.38, 10.988], ["Mo", 7.212, 8.928, 10.982], ["Mo", 8.111, 11.479, 10.975], ["Mo", 7.552, 2.126, 10.975], ["Mo", 8.449, 4.677, 10.985], ["Mo", 1.177, 7.225, 10.986], ["Mo", 2.068, 9.775, 10.977], ["Mo", 1.506, 0.423, 10.968], ["Mo", 2.411, 2.981, 10.971], ["Mo", 3.307, 5.535, 10.979], ["Mo", 4.196, 8.085, 10.987], ["Mo", 5.09, 10.632, 10.98], ["Ru", 5.424, 5.184, 17.742], ["Ru", 8.089, 5.27, 17.782], ["Ru", 2.647, 5.183, 17.741], ["Ru", 4.08, 2.88, 17.688], ["Ru", 6.725, 2.87, 17.741], ["Ru", 1.263, 2.826, 17.667], ["Ru", 2.767, 0.503, 17.679], ["Ru", 5.411, 0.429, 17.733], ["Ru", 8.123, 0.437, 17.66], ["Ru", 2.917, 9.999, 17.713], ["Ru", 5.567, 9.9, 17.757], ["Ru", 8.279, 9.96, 17.697], ["Ru", 1.498, 7.66, 17.806], ["Ru", 4.154, 7.482, 17.789], ["Ru", 6.918, 7.59, 17.761], ["Ru", 4.072, 4.403, 19.858], ["Ru", 6.801, 4.403, 19.866], ["Ru", 1.342, 4.375, 19.851], ["Ru", 2.704, 2.034, 19.815], ["Ru", 5.427, 2.01, 19.838], ["Ru", 8.147, 2.0, 19.833], ["Ru", 2.826, 11.57, 19.808], ["Ru", 5.537, 11.528, 19.83], ["Ru", 8.268, 11.537, 19.85], ["Ru", 1.476, 9.206, 19.857], ["Ru", 4.184, 9.147, 19.855], ["Ru", 6.911, 9.172, 19.886], ["Ru", 8.242, 6.807, 19.872], ["Ru", 2.779, 6.768, 19.886], ["Ru", 5.509, 6.787, 19.893], ["Ru", 5.459, 5.192, 21.951], ["Ru", 8.187, 5.196, 21.958], ["Ru", 2.738, 5.181, 21.95], ["Ru", 4.077, 2.81, 21.934], ["Ru", 6.803, 2.809, 21.946], ["Ru", 1.358, 2.801, 21.939], ["Ru", 2.713, 0.441, 21.934], ["Ru", 5.435, 0.433, 21.946], ["Ru", 8.157, 0.432, 21.941], ["Ru", 2.819, 9.976, 21.952], ["Ru", 5.532, 9.962, 21.958], ["Ru", 8.256, 9.969, 21.956], ["Ru", 1.433, 7.596, 21.969], ["Ru", 4.15, 7.579, 21.964], ["Ru", 6.869, 7.586, 21.96], ["Ru", 4.105, 4.391, 24.085], ["Ru", 6.824, 4.392, 24.071], ["Ru", 1.383, 4.393, 24.074], ["Ru", 2.723, 2.018, 24.078], ["Ru", 5.442, 2.018, 24.07], ["Ru", 8.162, 2.018, 24.077], ["Ru", 2.817, 11.552, 24.075], ["Ru", 5.535, 11.551, 24.073], ["Ru", 8.253, 11.551, 24.086], ["Ru", 1.45, 9.17, 24.076], ["Ru", 4.169, 9.171, 24.074], ["Ru", 6.885, 9.169, 24.09], ["Ru", 8.225, 6.78, 24.066], ["Ru", 2.784, 6.781, 24.073], ["Ru", 5.503, 6.778, 24.088], ["Ru", 5.46, 5.184, 26.197], ["Ru", 8.183, 5.194, 26.198], ["Ru", 2.748, 5.201, 26.188], ["Ru", 4.075, 2.799, 26.209], ["Ru", 6.797, 2.808, 26.217], ["Ru", 1.36, 2.809, 26.205], ["Ru", 2.712, 0.43, 26.212], ["Ru", 5.431, 0.439, 26.225], ["Ru", 8.152, 0.434, 26.206], ["Ru", 2.814, 9.968, 26.203], ["Ru", 5.536, 9.975, 26.216], ["Ru", 8.249, 9.962, 26.197], ["Ru", 1.434, 7.586, 26.194], ["Ru", 4.159, 7.598, 26.193], ["Ru", 6.874, 7.579, 26.19], ["Ru", 4.063, 4.375, 28.292], ["Ru", 6.796, 4.4, 28.281], ["Ru", 1.364, 4.41, 28.281], ["Ru", 2.697, 1.997, 28.321], ["Ru", 5.418, 2.031, 28.326], ["Ru", 8.145, 2.015, 28.31], ["Ru", 2.817, 11.534, 28.314], ["Ru", 5.536, 11.569, 28.346], ["Ru", 8.25, 11.532, 28.328], ["Ru", 1.468, 9.168, 28.278], ["Ru", 4.192, 9.199, 28.31], ["Ru", 6.902, 9.144, 28.311], ["Ru", 8.242, 6.789, 28.257], ["Ru", 2.813, 6.815, 28.281], ["Ru", 5.516, 6.773, 28.277], ["Ru", 5.385, 5.147, 30.379], ["Ru", 8.141, 5.162, 30.396], ["Ru", 2.678, 5.272, 30.354], ["Ru", 3.972, 2.832, 30.473], ["Ru", 6.794, 2.871, 30.46], ["Ru", 1.274, 2.884, 30.406], ["Ru", 2.662, 0.438, 30.495], ["Ru", 5.465, 0.509, 30.476], ["Ru", 8.111, 0.451, 30.421], ["Ru", 2.821, 9.958, 30.466], ["Ru", 5.631, 10.007, 30.461], ["Ru", 8.273, 9.911, 30.402], ["Ru", 1.504, 7.607, 30.409], ["Ru", 4.252, 7.651, 30.381], ["Ru", 6.911, 7.493, 30.375], ["Mo", 8.886, 6.426, 32.617], ["Mo", 8.087, 3.815, 32.707], ["Mo", 7.144, 1.297, 32.727], ["Mo", 7.643, 10.713, 32.726], ["Mo", 6.737, 8.219, 32.715], ["Mo", 6.017, 5.641, 32.685], ["Mo", 5.125, 3.038, 32.696], ["Mo", 4.106, 0.451, 32.689], ["Mo", 4.53, 9.786, 32.693], ["Mo", 3.609, 7.204, 32.696], ["Mo", 2.943, 4.638, 32.71], ["Mo", 2.07, 2.139, 32.712], ["Mo", 2.545, 11.549, 32.697], ["Mo", 1.562, 9.026, 32.675], ["Mo", 2.241, 6.838, 34.927], ["Mo", 1.384, 4.291, 34.932], ["Mo", 0.487, 1.734, 34.957], ["Mo", 9.18, 11.097, 34.957], ["Mo", 8.274, 8.548, 34.932], ["Mo", 7.412, 6.003, 34.924], ["Mo", 6.533, 3.456, 34.939], ["Mo", 5.615, 0.908, 34.95], ["Mo", 6.144, 10.267, 34.948], ["Mo", 5.251, 7.699, 34.921], ["Mo", 4.4, 5.142, 34.922], ["Mo", 3.516, 2.572, 34.946], ["Mo", 2.588, 0.026, 34.946], ["Mo", 3.123, 9.388, 34.936], ["Mo", 3.765, 7.264, 37.171], ["Mo", 2.876, 4.715, 37.166], ["Mo", 1.98, 2.167, 37.177], ["Mo", 2.541, 11.519, 37.18], ["Mo", 1.64, 8.967, 37.173], ["Mo", 8.909, 6.419, 37.166], ["Mo", 8.019, 3.87, 37.17], ["Mo", 7.119, 1.319, 37.177], ["Mo", 7.68, 10.672, 37.176], ["Mo", 6.783, 8.123, 37.167], ["Mo", 5.894, 5.575, 37.171], ["Mo", 5.002, 3.022, 37.182], ["Mo", 4.098, 0.465, 37.187], ["Mo", 4.658, 9.815, 37.179]]}, "run_times": ["r²SCAN relaxation of a bulk crystal, in our DFT code, 2 runs (1 to 2 atoms): 4 to 7 s each on 8 vCPUs (AMD EPYC).", "r²SCAN relaxation of the bulk crystals on their common plane lattice, in our DFT code (1 atoms): 39 s on 16 vCPUs (AMD EPYC).", "search for the stack's forms with the learned potentials PET-MAD-XS and PET-MAD, 2 runs (245 atoms): 1,286 to 1,477 s each on 16 vCPUs (AMD EPYC).", "r²SCAN relaxation of the stack, in our DFT code, 3 runs (245 atoms): 2,302 to 5,564 s each on 32 vCPUs (AMD EPYC, Intel Xeon).", "r²SCAN relaxation of the stack, in our DFT code, in which at least one calculation stopped for want of memory (244 atoms): 4,380 s on 32 vCPUs (AMD EPYC 9755).", "r²SCAN relaxation of the stack, in our DFT code (244 atoms): 106 s on one H100.", "r²SCAN single point of a strained bulk crystal, in our DFT code (1 atoms): 29 s on 16 vCPUs (AMD EPYC).", "r²SCAN single point, in our DFT code, 3 runs (70 to 245 atoms): 51 to 203 s each on one H100.", "r²SCAN relaxation of one of the parted halves, in our DFT code (175 atoms): 81 s on one H100.", "PBEsol relaxation of a bulk crystal, in our DFT code (1 atoms): 6 s on 8 vCPUs (AMD EPYC).", "PBEsol single point, in our DFT code, 3 runs (70 to 245 atoms): 31 to 97 s each on one H100.", "RPBE relaxation of a bulk crystal, in our DFT code (1 atoms): 6 s on 8 vCPUs (AMD EPYC).", "RPBE single point, in our DFT code, 2 runs (175 to 245 atoms): 79 to 110 s each on one H100.", "r²SCAN relaxation of one of the parted halves, in our DFT code (70 atoms): 132 s on 16 vCPUs (AMD EPYC 9R45).", "r²SCAN single point, in our DFT code, in which at least one calculation stopped for want of memory: 413 s on 16 vCPUs (AMD EPYC).", "PBEsol single point, in our DFT code, in which at least one calculation stopped for want of memory: 253 s on 16 vCPUs (AMD EPYC).", "RPBE single point, in our DFT code, in which at least one calculation stopped for want of memory: 145 s on 16 vCPUs (AMD EPYC 9R45).", "RPBE single point, in our DFT code (70 atoms): 612 s on 32 vCPUs (AMD EPYC).", "r²SCAN transmission in our DFT code (385 atoms): 241 s on one H100.", "PBEsol transmission in our DFT code (385 atoms): 179 s on one H100.", "LAK transmission in our DFT code (385 atoms): 329 s on one H100."]}